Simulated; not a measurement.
{"formula": "CoTaTe2", "space_group": "P3m1", "property": "relaxed structure and formation energy", "method": {"name": "r²SCAN+rVV10", "program": "dft", "known_error": "On layered crystals in our tests, it missed measured formation enthalpies by 0.08 eV per atom and volumes by 1.9% on average. Its competing phases and elements may have used any of our builds. Put on one zero, their energies agreed within 0.13 meV per atom in nine of ten, but about one magnetic run in fifty ended in another state."}, "notes": ["A learned potential took the relaxation's first steps, and DFT finished it. No distortion of lower symmetry was looked for, except any that an order of spins or orbitals brings, so the crystal may be unstable against one.", "The values with spin–orbit coupling rest on a further run, with no atom moved. All the others leave it out.", "The hull is built from a list of measured and predicted phases of these elements, in the same method. Most of those were relaxed by a learned potential and then loosely by DFT, which in a few left the potential's cell as it was.", "In our tests the cohesive energies of 22 transition metals missed by 0.4 eV per atom on average, and a compound carries its elements' errors in proportion.", "A label such as Te1 counts that element's sites, in the structure's order.", "The formation energy is relative to ferromagnetic fcc Co (lower in r²SCAN+rVV10 than its usual form), bcc Ta and trigonal Te.", "Without spin–orbit coupling, a narrow gap in r²SCAN+rVV10 of a compound of Sb, Te, Hg or Tl can be too wide as well as too narrow.", "With spin–orbit coupling a gap in r²SCAN+rVV10 is usually too narrow, so it needn't be nearer the real one than the gap without."], "caution": "Some of these results are doubtful; see the notes after them.", "structure": {"cell": {"a": 3.975, "c": 6.916}, "sites": [["Co", "1a", 0, 0, 0], ["Ta", "1b", "1/3", "2/3", 0.1212], ["Te", "1a", 0, 0, 0.364], ["Te", "1c", "2/3", "1/3", 0.831]], "relaxed_in": "r²SCAN+rVV10", "before_relaxation": {"source": "a calculated one from the Alexandria database", "space_group": "P3m1", "cell": {"a": 4.017, "c": 7.193}, "sites": [["Co", "1a", 0, 0, 0], ["Ta", "1b", "1/3", "2/3", 0.1177], ["Te", "1a", 0, 0, 0.3529], ["Te", "1c", "2/3", "1/3", 0.837]]}}, "values": {"formation_energy_eV_per_atom": -0.388, "energy_above_hull_meV_per_atom": 0, "cohesive_energy_eV_per_atom": 4.97, "band_gap_eV": 0.53, "gap_is_direct": false, "least_direct_gap_eV": 0.84, "density_g_per_cm3": 8.69, "volume_Å3_per_atom": 23.66, "magnetic_order": "none", "formation_energy_with_spin_orbit_eV_per_atom": -0.379, "band_gap_with_spin_orbit_eV": 0.4, "least_direct_gap_with_spin_orbit_eV": 0.73, "dimensions_of_bonding": 2, "is_polar": true, "nearest_neighbours_Å": {"Co–Ta": 2.44, "Co–Te": 2.52}, "neighbours": {"Co": "3 Ta at 2.44 Å and 4 Te (1 at 2.52 and 3 at 2.58 Å) [CoTe₄ tetrahedron, angles 101 to 117°]", "Ta": "3 Co at 2.44 Å and 6 Te (3 at 2.84 and 3 at 3.05 Å)", "Te1": "1 Co at 2.52 Å and 3 Ta at 2.84 Å", "Te2": "3 Co at 2.58 Å and 3 Ta at 3.05 Å"}, "shortest_distances_of_other_pairs_Å": {"Co–Co": 3.98, "Ta–Ta": 3.98}, "lowest_mixture_of_other_formulas": [{"formula": "Co2TaTe2", "space_group": "Pnma", "share_of_atoms": 0.625, "formation_energy_eV_per_atom": -0.258, "structure_is_from": "the Materials Project"}, {"formula": "TaTe2", "space_group": "C2/m", "share_of_atoms": 0.375, "formation_energy_eV_per_atom": -0.428, "structure_is_from": "the Materials Project"}], "energy_above_that_mixture_meV_per_atom": -66}, "measured": ["Measured on TaCoTe2 (P21/c): volume 22.21 Å³/atom (298 K, diffraction)."], "notes_on_the_results": {"notes": ["With a gap as narrow as this crystal's, r²SCAN+rVV10 can put the wrong valley lowest, as it does in Ge.", "Through its 4 Te, Co shares faces with 3 Ta, and corners with 6 Co (Co–Te–Co 101°) and 3 Ta. Through its 6 Te, Ta shares faces with 3 Co, edges with 6 Ta, and corners with 3 Co.", "The strongest bonds, judged by their lengths, form layers, and the shortest contact between those is Te–Te at 3.96 Å.", "Another structure of this formula, a measured one (COD 4345766) in space group P2_1/c, lies 83 meV per atom above the crystal.", "No lower state came from starting with parallel or opposed spins.", "The band gap is indirect, from a point near k = (0.06, 0.01, 0) to a point near k = (0, 0.25, 0.4). The least direct gap lies at a point near k = (0.01, 0.1, 0.08). Here k is in the reciprocal axes of the conventional cell."]}, "run_times": {"relaxation_and_ground_state": ["The learned potential PET-OMat, first guess at the structure, which DFT may not use (4 atoms): 8 s on 4 vCPUs (AMD EPYC).", "r²SCAN+rVV10 single point, 10 runs: from 5 s (4 atoms, 196 k-points, light settings) to 26 s (8 atoms, 225 k-points, spin-polarised, light settings) on 4 vCPUs (AMD EPYC), summing to 2.1 min.", "r²SCAN+rVV10 single point, 2 runs (8 atoms, spin-polarised, light settings): 19 s (288 k-points) and 21 s (250 k-points) on 16 vCPUs (AMD EPYC).", "r²SCAN+rVV10 relaxation, 2 runs (4 atoms): 15 s (450 k-points, 4 steps) and 17 s (243 k-points, 8 steps) on 4 vCPUs (AMD EPYC).", "r²SCAN+rVV10 single point with band energies, 2 runs (4 atoms, 288 k-points): 11 s (bands at 52 k-points) and 17 s (bands at 162 k-points) on 4 vCPUs (AMD EPYC).", "r²SCAN+rVV10+SOC single point with band energies (4 atoms, 196 k-points, bands at 12 k-points): 16 s on 4 vCPUs (AMD EPYC).", "r²SCAN+rVV10+SOC single point with band energies (4 atoms, 196 k-points, with a search for the band edges over many further k-points): 7 s on 16 vCPUs (AMD EPYC).", "Together these used 27 vCPU-minutes."]}}